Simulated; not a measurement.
{"formula": "La2Bi", "space_group": "I4/mmm", "property": "surface energy and work function", "of": {"face": "(1 0 1)", "terminations": ["La, with La at 0.82 Å and Bi at 1.64 Å beneath it as cut", "La, with Bi at 0.82 Å beneath it as cut"]}, "method": {"name": "r²SCAN+rVV10 on a slab", "program": "dft", "known_error": "In our r²SCAN tests on four faces of Fe and Ni, work functions were 0.25 to 1.0 eV too low, and Fe's mean surface energy matched measurement; other magnets' are untested."}, "notes": ["Those differ slightly, which adds to the error of any difference between the runs, and can by itself fail a check.", "The slab was started in the crystal's magnetic order, and no other was tried at the face.", "The surface stress is rough: in our test on one face of a metal, it went from 0.8 to 1.9 N/m with the mesh and the thickness.", "The cut breaks 17.8 La–La (3.30 to 4.17 Å) and 13.4 La–Bi (3.40 to 3.46 Å) bonds per nm², for the two new faces together.", "The slab's two sides differ, so its energy and stress are their means, and any pair of numbers is in the order of the terminations.", "The slab is bare and stoichiometric. A learned potential (PET-OMat) chose its cut and starting positions, from which r²SCAN+rVV10 relaxed it, with its middle held. A reconstruction may have been missed, and no other thickness was tried.", "The values leave out spin–orbit coupling."], "caution": "The crystal's structure or ground state is in some doubt; see the notes after the results.", "values": {"mean_surface_energy_J_per_m2": 1.04, "work_function_eV": [2.79, 2.9], "mean_tensile_surface_stress_averaged_over_directions_N_per_m": 1.0, "outer_atoms_move_out_from_slab_middle_A": [{"La": -0.07}, {"La": -0.36}]}, "structure": {"cell": {"a": 4.661, "c": 18.698}, "sites": [["La", "4c", 0, 0.5, 0], ["La", "4e", 0, 0, 0.1815], ["Bi", "4e", 0, 0, 0.3636]], "relaxed_in": "r²SCAN+rVV10", "starting_structure": "a calculated one from the Materials Project", "slab": {"atoms": 18, "thickness_A": 13.6, "surface_cell": {"a": 4.66, "b": 9.91, "gamma": 103.6}}}, "ground_state": {"method": "r²SCAN+rVV10", "program": "dft", "energy_above_hull_meV_per_atom": 0, "magnetic_order": "ferromagnetic"}, "notes_on_the_results": {"notes": ["Another cut of this face gives 1.01 J/m², as the mean of its two sides.", "Another cut of this face gives 1.03 J/m².", "The remaining notes are on the crystal's structure and ground state.", "DFT often gives a metal weak moments that the real one lacks, so this one's may not be real."]}, "run_times": {"this_property": ["The learned potential PET-OMat, first guess at the structure, which DFT may not use (6 atoms): 12 s on 4 vCPUs (AMD EPYC).", "The learned potential PET-OMat, screening and relaxations of candidate slabs, 3 runs (at most 96 atoms): from 40 s (1 face) to 2.4 min (12 faces) on 16 vCPUs, summing to 3.8 min.", "r²SCAN+rVV10 relaxation in a fixed cell, 6 runs (spin-polarised, cell with vacuum): from 38 s (12 atoms, 64 k-points, 5 steps) to 18 min (48 atoms, 12 k-points, 10 steps) on 16 vCPUs (AMD EPYC), summing to 50 min.", "r²SCAN+rVV10 single point, 10 runs (spin-polarised): from 41 s (12 atoms, 144 k-points, cell with vacuum) to 9.2 min (18 atoms, 72 k-points, cell with vacuum) on 16 vCPUs (AMD EPYC), summing to 36 min.", "r²SCAN+rVV10 relaxation in a fixed cell (18 atoms, 32 k-points, spin-polarised, cell with vacuum, 6 steps): 40 min on 16 vCPUs (AMD EPYC).", "r²SCAN+rVV10 single point, with its SCF unconverged (18 atoms, 72 k-points, spin-polarised, cell with vacuum): 26 min on 16 vCPUs (AMD EPYC).", "r²SCAN+rVV10 single point (18 atoms, 72 k-points, spin-polarised, cell with vacuum): 35 min on 32 vCPUs (AMD EPYC).", "Together these used 60 vCPU-hours.", "These runs were for 6 cuts of its faces together."]}}